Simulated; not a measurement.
{"formula": "K2PdC2", "space_group": "P-3m1", "property": "electric field gradients and quadrupole couplings", "method": {"name": "r²SCAN", "program": "dft", "known_error": "In our tests on 74 crystals, 83 quadrupole couplings of various elements lay typically 10% from the measured ones, and within 25% four times in five, though small ones can be far off."}, "notes": ["The gradients are for atoms at rest. Vzz is the tensor's principal value of largest size. A coupling is the size of eQVzz/h, for the isotope's tabulated quadrupole moment Q (Stone, IAEA, INDC(NDS)-0833, 2021).", "The remaining notes are on the crystal's structure and ground state.", "In an intermetallic compound, boride, carbide or silicide of a transition metal, the gap in r²SCAN can be too wide as well as too narrow."], "structure": {"cell": {"a": 5.113, "c": 5.26}, "sites": [["K", "2d", "1/3", "2/3", 0.2826], ["Pd", "1a", 0, 0, 0], ["C", "2c", 0, 0, 0.38]], "relaxed_in": "r²SCAN", "starting_structure": "a calculated one from the Materials Project"}, "values": {"sites": {"K": {"Vzz_1e21_V_per_m2": 2.79, "asymmetry": 0.0, "Vzz_axis": "along c", "isotope": "39K", "quadrupole_coupling_size_MHz": 4.06, "highest_NQR_line_MHz": 2.03}, "Pd": {"Vzz_1e21_V_per_m2": null}, "C": {"Vzz_1e21_V_per_m2": -5.09, "asymmetry": 0.0}}}, "ground_state": {"method": "r²SCAN", "program": "dft", "energy_above_hull_meV_per_atom": 0, "magnetic_order": "none"}, "notes_on_the_results": {"notes": ["In 10²¹ V/m², Vzz comes out as −33.0 (asymmetry 0.00) at Pd. That isn't given as a value, since it's what is left of large parts that cancel, on which our codes have disagreed."]}, "run_times": {"this_property": ["r²SCAN single point with electric field gradients (5 atoms, 448 k-points): 5 s on 4 vCPUs (AMD EPYC)."]}}